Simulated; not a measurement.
{"formula": "Y5Ga2Sn2", "space_group": "Cmce", "property": "relaxed structure and formation energy", "method": {"name": "r²SCAN", "program": "dft", "known_error": "On alloys and other crystals with few anions or none in our tests, it missed measured formation enthalpies by 0.05 eV per atom and volumes by 1.5% on average. Its competing phases and elements may have used any of our builds. Put on one zero, their energies agreed within 0.13 meV per atom in nine of ten, but about one magnetic run in fifty ended in another state."}, "notes": ["A learned potential took the relaxation's first steps, and DFT finished it. No distortion of lower symmetry was looked for, except any that an order of spins or orbitals brings, so the crystal may be unstable against one.", "The values with spin–orbit coupling rest on a further run, with no atom moved. All the others leave it out.", "The hull is built from a list of measured and predicted phases of these elements, in the same method. Most of those were relaxed by a learned potential and then loosely by DFT, which in a few left the potential's cell as it was.", "In our tests the cohesive energies of 22 transition metals missed by 0.4 eV per atom on average, and a compound carries its elements' errors in proportion.", "The states at the Fermi level are averaged over about 0.1 eV.", "A label such as Y1 counts that element's sites, in the structure's order.", "The formation energy is relative to hcp Y (ferromagnetic in r²SCAN, unlike the real metal; the moments lower that metal by about 40 meV per Y atom), α-Ga and grey Sn.", "Our list of phases has no other structure of this formula, so none was compared.", "r²SCAN puts grey tin, the reference for Sn, about 0.1 eV per atom too far below white tin, the metal (against the real difference in Mehl et al., arXiv:2010.07168). So a metal's formation energy can be about 0.1 eV too high for each Sn atom, as our fit to measured intermetallics also finds, with a wide scatter. That changes its energy above the hull only where elemental Sn is a competing phase."], "values": {"formation_energy_eV_per_atom": -0.771, "energy_above_hull_meV_per_atom": 55, "cohesive_energy_eV_per_atom": 4.42, "band_gap_eV": 0.0, "states_at_fermi_level_per_eV_per_atom": 0.49, "unenhanced_sommerfeld_coefficient_mJ_per_K2_per_mol_of_atoms": 1.16, "density_g_per_cm3": 5.64, "volume_Å3_per_atom": 26.89, "magnetic_order": "none", "formation_energy_with_spin_orbit_eV_per_atom": -0.773, "band_gap_with_spin_orbit_eV": 0.0, "states_at_fermi_level_with_spin_orbit_per_eV_per_atom": 0.49, "dimensions_of_bonding": 3, "is_polar": false, "nearest_neighbours_Å": {"Ga–Ga": 2.68, "Y–Ga": 3.09, "Y–Sn": 3.12}, "neighbours": {"Y1": "4 Ga (2 at 3.13 and 2 at 3.18 Å), 2 Sn at 3.23 Å and 8 Y (4 at 3.57 and 4 at 3.58 Å)", "Y2": "3 Ga (1 at 3.09, 1 at 3.12 and 1 at 3.15 Å), 3 Sn (1 at 3.12 and 2 at 3.15 Å) and 4 Y at 3.57 to 3.90 Å", "Ga": "1 Ga at 2.68 Å and 8 Y at 3.09 to 3.18 Å", "Sn": "7 Y (2 at 3.12, 4 at 3.15 and 1 at 3.23 Å)"}, "lowest_mixture_of_other_formulas": [{"formula": "YGa", "space_group": "Cmcm", "share_of_atoms": 0.444, "formation_energy_eV_per_atom": -0.764, "structure_is_from": "the Materials Project"}, {"formula": "Y5Sn3", "space_group": "P6_3/mcm", "share_of_atoms": 0.296, "formation_energy_eV_per_atom": -0.866, "structure_is_from": "the Materials Project"}, {"formula": "Y4Sn3", "space_group": "I-43d", "share_of_atoms": 0.259, "formation_energy_eV_per_atom": -0.887, "structure_is_by_analogy": true}], "energy_above_that_mixture_meV_per_atom": 55}, "structure": {"cell": {"a": 15.46, "b": 7.97, "c": 7.856}, "sites": [["Y", "4a", 0, 0, 0], ["Y", "16g", 0.1331, 0.1756, 0.327], ["Ga", "8f", 0, 0.1192, 0.6201], ["Sn", "8d", 0.209, 0, 0]], "relaxed_in": "r²SCAN", "before_relaxation": {"source": "a calculated one from the Alexandria database", "space_group": "Cmce", "cell": {"a": 15.491, "b": 7.991, "c": 7.857}, "sites": [["Y", "4a", 0, 0, 0], ["Y", "16g", 0.1332, 0.1771, 0.3262], ["Ga", "8f", 0, 0.1196, 0.6207], ["Sn", "8d", 0.2102, 0, 0]]}}, "notes_on_the_results": {"notes": ["No lower state came from starting with parallel spins."]}, "run_times": {"relaxation_and_ground_state": ["The learned potential PET-MAD, first guess at the structure, which DFT may not use (18 atoms): 12 s on 4 vCPUs (AMD EPYC).", "r²SCAN single point, 2 runs (18 atoms): 33 s (90 k-points, light settings) and 56 s (16 k-points, spin-polarised) on 4 vCPUs (Intel Xeon).", "r²SCAN single point, 3 runs (18 atoms): from 18 s (200 k-points) to 29 s (90 k-points, spin-polarised, light settings) on 16 vCPUs (Intel Xeon), summing to 73 s.", "r²SCAN relaxation (18 atoms, 90 k-points, 5 steps): 24 s on 16 vCPUs (Intel Xeon).", "r²SCAN single point with band energies (18 atoms, 90 k-points, bands at 95 k-points): 40 s on 16 vCPUs (Intel Xeon).", "r²SCAN single point with density of states (18 atoms, 36 k-points, 288-point k-mesh for the density of states): 14 s on 16 vCPUs (Intel Xeon).", "r²SCAN+SOC single point with density of states (18 atoms, 36 k-points, 288-point k-mesh for the density of states): 75 s on 16 vCPUs (Intel Xeon).", "Together these used 67 vCPU-minutes."]}}